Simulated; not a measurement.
{"formula": "Sc2Fe17C2", "space_group": "C2/m", "property": "plasma frequency and Fermi velocity", "method": {"name": "r²SCAN", "program": "The DFT code and BoltzTraP2 26.3.1", "known_error": "In our tests on 28 metals, its plasma frequencies missed the measured ones by 13% in the median and were mostly too high, most of all in the magnets Fe and FeSn, at 1.7 and 2.6 times the measured."}, "notes": ["BoltzTraP2 interpolated the bands from 4891 irreducible k-points. The sums over the Fermi surface are at 300 K, without spin–orbit coupling. The plasma frequency is Drude's, unscreened. All electrons are taken to have one mean free path λ, which isn't calculated. Correlations that make electrons heavier are left out.", "These are the figures of the magnetic order that is given, and can change much with that order.", "The remaining notes are on the crystal's structure and ground state.", "r²SCAN puts the magnetic metals Cr, Fe and Co too low in energy beside many of their compounds, so one that has been made can seem unstable, most of all where that element is among its competing phases.", "r²SCAN can give a metal moments that are too large, or that the real one lacks, and can choose the wrong order."], "values": {"plasma_frequency_eV": 2.18, "rms_fermi_velocity_1e5_m_per_s": 2.39, "resistivity_times_mean_free_path_1e-16_ohm_m2": 29.0, "lowest_plasma_frequency_eV": 1.95, "highest_plasma_frequency_eV": 2.31, "resistivity_times_mean_free_path_along_best_axis_1e-16_ohm_m2": 27.0, "resistivity_times_mean_free_path_along_worst_axis_1e-16_ohm_m2": 32.1, "spin_polarisation_of_current_percent": 71}, "structure": {"cell": {"a": 9.651, "b": 8.445, "c": 6.478, "beta": 98.93}, "sites": [["Sc", "4i", 0.3344, 0, 0.1603], ["Fe", "2a", 0, 0, 0], ["Fe", "4f", 0.25, 0.25, 0.5], ["Fe", "4h", 0, 0.3004, 0.5], ["Fe", "4i", 0.0975, 0, 0.4033], ["Fe", "4i", 0.3471, 0, 0.6486], ["Fe", "8j", 0.0967, 0.249, 0.1558], ["Fe", "8j", 0.1401, 0.1444, 0.7799], ["C", "4e", 0.25, 0.25, 0]], "relaxed_in": "r²SCAN", "starting_structure": "a guess, made by putting other elements into a known structure and scaling its cell"}, "ground_state": {"method": "r²SCAN", "program": "dft", "energy_above_hull_meV_per_atom": 90, "magnetic_order": "ferromagnetic"}, "notes_on_the_results": {"notes": ["The plasma frequency is 2.31 eV at 10° from [10−1], 2.25 at 13° from [101] and 1.95 along b, with a root mean square of 2.18.", "The resistivity times λ is 27.0 × 10⁻¹⁶ Ω m² at 2° from [101], 28.5 at 20° from [10−1] and 32.1 along b, with a harmonic mean of 29.0.", "The mean plasma frequency is 2.02 eV for the majority spin and 0.83 eV for the minority spin, which add in squares. In these sums the two spins have 0.26 and 0.13 states per eV and atom, with root-mean-square velocities of 2.73 and 1.55 × 10⁵ m/s. With one relaxation time, the current's spin polarisation is 71%, in favour of the majority spin."]}, "run_times": {"this_property": ["r²SCAN single point with band energies, 45 runs (21 atoms, 336 k-points, spin-polarised): from 39 s (bands at 113 k-points) to 3.6 min (bands at 211 k-points) on 16 vCPUs, summing to 89 min.", "BoltzTraP2, band interpolation and Boltzmann transport, 4 runs (21 atoms, 18 bands): from 5 s (88 irreducible k-points) to 15 s (1,692 irreducible k-points) on 4 vCPUs (Intel Xeon), summing to 31 s.", "BoltzTraP2, band interpolation and Boltzmann transport (21 atoms, 18 bands, 4,891 irreducible k-points): 58 s on 32 vCPUs (Intel Xeon).", "Together these used 24 vCPU-hours."]}}